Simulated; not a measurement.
{"formula": "YH2", "space_group": "Fm-3m", "property": "relaxed structure and ground state", "method": {"name": "rVV10", "program": "VASP 6.6.1", "in_general": "The crystal is relaxed with density functional theory in VASP, a plane-wave PAW code, using rVV10, a nonlocal van der Waals functional, with spin. DFT starts from a learned potential's guess (PET-MAD or PET-OMat) where that lies near the starting structure, and from the starting structure too where the guess goes far. A few collinear magnetic orders are tried wherever a moment survives, and the relaxation keeps the starting symmetry unless such an order lowers it. All this is at 0 K, for perfectly ordered crystals, without zero-point energy, spin–orbit coupling or a Hubbard U. VASP gives the energies, forces and stresses, and our own optimiser moves the atoms and the cell, with the stress corrected for the finite cutoff."}, "structure": {"cell": {"a": 5.224}, "sites": [["Y", "4a", 0, 0, 0], ["H", "8c", 0.25, 0.25, 0.25]], "relaxed_in": "rVV10", "starting_structure": "a measured one from the Crystallography Open Database", "before_relaxation": {"space_group": "Fm-3m", "cell": {"a": 5.199}, "sites": [["Y", "4a", 0, 0, 0], ["H", "8c", 0.25, 0.25, 0.25]]}}, "values": {"volume_Å3_per_atom": 11.88, "density_g_per_cm3": 4.24, "formation_energy_eV_per_atom": -0.749, "band_gap_eV": 0.0, "magnetic_order": "none"}, "measured": ["Measured at an unlisted temperature: a = 5.199 Å (Wyckoff, Crystal Structures, volume 1, 1963; COD 9009050). The relaxed volume is 1.4% larger."], "notes_on_the_results": {"notes": ["Relaxed YH₂: space group Fm-3m, 3 atoms in the primitive cell, 11.88 Å³ per atom, 4.24 g/cm³", "Neighbours: Y has 8 H at 2.26 Å and 12 Y at 3.69 Å [YH₈ cube]. H has 4 Y at 2.26 Å.", "Formation energy: −0.749 eV per atom, from hcp Y (space group P6_3/mmc) and H₂ molecules.", "Magnetism: no moments survive from a start with parallel spins. The first, coarse run had moments, which died in the relaxation.", "Band gap (rVV10): none, so it is a metal. The density of states at the Fermi level, averaged over about 0.1 eV, is 0.24 per eV per atom."]}, "run_times": {"this_calculation": ["The learned potential PET-MAD, first guess at the structure, which DFT may not use (3 atoms): 15 s on 4 vCPUs (Intel Xeon).", "VASP, rVV10 single point, 2 runs (3 atoms, spin-polarised, light settings): 16 s (5×5×5 k-mesh) and 20 s (9×9×9 k-mesh) on 16 vCPUs (Intel Xeon).", "The learned potential PET-OMat, finite-difference Hessian to precondition DFT's relaxation, 3 runs (3 atoms): 9 to 15 s each on 4 vCPUs (Intel Xeon), summing to 33 s.", "VASP, rVV10 relaxation, 3 runs (3 atoms): from 66 s (8×8×8 k-mesh, spin-polarised, 3 steps) to 6.6 min (15×15×15 k-mesh, 4 steps) on 16 vCPUs, summing to 8.8 min.", "VASP, rVV10 single point, with its SCF unconverged, 2 runs (3 atoms, 9×9×9 k-mesh, light settings): 1.8 min each on 16 vCPUs (Intel Xeon).", "VASP, check of an input that wasn't run, unfinished: 1 s on 16 vCPUs (Intel Xeon).", "VASP, rVV10 single point with band energies, with its SCF unconverged (3 atoms, 11×11×11 k-mesh): 2.0 min on 16 vCPUs (Intel Xeon).", "VASP, rVV10 single point with band energies (3 atoms, 15×15×15 k-mesh, bands at 108 k-points): 26 s on 16 vCPUs (AMD EPYC).", "Together these used 4.1 vCPU-hours."]}}